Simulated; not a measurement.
{"formula": "MnVO3", "space_group": "Pnma", "property": "altermagnetism and spin splitting", "method": {"name": "r²SCAN+U (U = 1.7 eV on Mn and 1 eV on V)", "program": "dft", "known_error": "Its classing of a given order agreed with a second analysis for all 137 antiferromagnets in our tests, and r²SCAN overstated the largest splitting by 40% in the one metal that we set against photoemission (Yang et al., arXiv:2405.12575)."}, "notes": ["These values belong to the calculated collinear order, which may well not be the real one, and another order would have others.", "In the calculated order, spins are opposed in half of the Mn–V pairs at 3.01 Å and in half at 3.15 Å. The real crystal's pattern can be another.", "A mean splitting is over a k-mesh with points where symmetry allows no splitting, which in our tests made it typically 5% too low, and can hide most of a small one.", "The search can miss an order that alternates from cell to cell, which would be no altermagnet. In our tests on 166 altermagnets that such a search had put below all other sorts of order, a missed one cut that lead by over 25% in a quarter of them, and lay below the altermagnet in two.", "The remaining notes are on the crystal's structure and ground state.", "A real form can lie above another if it is made at high pressure or temperature. DFT can also misrank two forms, as r²SCAN puts rutile above anatase, and hcp Co above bcc.", "In our tests on oxides, the gap in r²SCAN with a U missed measured ones by 0.5 eV on average, and was about as often too wide as too narrow.", "r²SCAN+U can choose the wrong magnetic order, or give one to a crystal that really has none."], "caution": "The crystal's structure or ground state is in some doubt; see the notes after the results.", "structure": {"cell": {"a": 5.212, "b": 7.501, "c": 5.118}, "sites": [["Mn", "4c", 0.0483, 0.25, 0.4932], ["V", "4a", 0, 0, 0], ["O", "4c", 0.4509, 0.25, 0.61], ["O", "8d", 0.2023, 0.5574, 0.6798]], "relaxed_in": "r²SCAN+U (U = 1.7 eV on Mn and 1 eV on V)", "starting_structure": "a calculated one from the Materials Project"}, "values": {"is_altermagnet": true, "largest_spin_moment_within_a_sphere_μB": 4.14, "wave_type": "d", "mean_splitting_in_the_top_1_eV_of_filled_states_eV": 0.012, "mean_splitting_in_the_bottom_1_eV_of_empty_states_eV": 0.007, "largest_splitting_in_those_filled_states_eV": 0.071, "is_clearly_below_other_sorts_of_order": null, "best_other_order_less_best_altermagnet_meV_per_magnetic_atom": 2.4}, "ground_state": {"method": "r²SCAN+U", "program": "dft", "energy_above_hull_meV_per_atom": 57, "magnetic_order": "antiferromagnetic"}, "notes_on_the_results": {"notes": ["It is an altermagnet, of d-wave type. No translation or inversion takes one spin's atoms to the other's, but a twofold screw rotation does. So the two spins' bands are split, with a sign that changes across two surfaces through Γ. Of the orders that were searched, the best that isn't an altermagnet lies 2.4 meV per Mn or V atom higher. That compares the best order of each sort on the structure and k-points of the search's rougher runs, and so leaves out what each gains by relaxing.", "The splittings leave out spin–orbit coupling, and are between each band and the same band of the other spin at its k-point. The largest splitting found in the top 1 eV of the filled states is 0.071 eV, between −0.16 and −0.09 eV from the valence top, at a point near k = (0.3, 0.25, 0.06). Bands are paired in order of energy, which understates a splitting where they cross. Here k is in the reciprocal axes of the conventional cell.", "The remaining notes are on the crystal's structure and ground state.", "Another structure of this formula, one from OQMD in space group P-1, lies 46 meV per atom below the crystal.", "In its magnetic order, a distortion shifts atoms by up to 0.07 Å, which is averaged out in the structure that is given."]}}